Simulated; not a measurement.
{"formula": "KNpCl6", "space_group": "P-31c", "property": "magnetic ground state among collinear orders", "method": {"name": "r²SCAN+rVV10", "program": "dft", "known_error": "On compounds of Ce, Yb and the actinides in our tests, it told rightly whether a magnet has a net moment or is an antiferromagnet in 29 of 41, and gave moments to 30 of 43 that have no magnetic order."}, "notes": ["The moments are spins alone, and a site's is that within a sphere whose radius is about 0.4 of its atom's shortest bond.", "The values with spin–orbit coupling rest on a further run, with no atom moved and the spins started along c. All the others leave it out. A small change in an actinide's spin doesn't show that the coupling matters little.", "A partly filled 5f shell has several states in r²SCAN, and a calculation can end in one that is up to 0.1 eV per atom above the lowest, with another gap and another ranking of the magnetic orders.", "The moments on neptunium are the spins alone, without the orbital moment, which opposes the spin and is usually as large or larger. The real moments on neptunium, and their order, may be quite different, or they may vanish.", "r²SCAN puts the filled 5f levels of neptunium too high and the empty ones too low, so the real gap may be much wider than r²SCAN's, as it was by 1.5 to 2 eV in our tests of three dioxides.", "With spin–orbit coupling a gap in r²SCAN+rVV10 is usually too narrow, so it needn't be nearer the real one than the gap without."], "caution": "Some of these results are doubtful; see the notes after them.", "structure": {"cell": {"a": 6.715, "c": 12.606}, "sites": [["K", "2c", "1/3", "2/3", 0.25], ["Np", "2b", 0, 0, 0], ["Cl", "12i", 0.0573, 0.33, 0.6159]], "relaxed_in": "r²SCAN+rVV10", "starting_structure": "a calculated one from the Alexandria database"}, "values": {"magnetic_order": "antiferromagnetic", "kind_of_order_is_decided_in_this_method": false, "net_moment_μB_per_formula_unit": 0.0, "site_moments_μB": {"Np": [2.15, -2.15], "Cl": [0.05, -0.05]}, "with_spin_orbit": {"sizes_of_spin_moments_μB": {"Np": 2.0}}, "without_it_on_the_same_k_points": {"sizes_of_spin_moments_μB": {"Np": 2.15}}, "list_of_orders": [{"order": "the ground state's order (spins opposed in all of the Np–Np pairs at 6.30 Å and none at 6.71 Å)", "energy_meV_per_magnetic_atom": -0.1}, {"order": "spins opposed in all of the Np–Np pairs at 6.30 Å and 2/3 at 6.71 Å", "energy_meV_per_magnetic_atom": -0.1}, {"order": "spins opposed in half of the Np–Np pairs at 6.30 Å and 2/3 at 6.71 Å", "energy_meV_per_magnetic_atom": -0.1}, {"order": "spins opposed in half of the Np–Np pairs at 6.30 Å and none at 6.71 Å", "energy_meV_per_magnetic_atom": 0.0}, {"order": "parallel spins", "energy_meV_per_magnetic_atom": 0}]}, "ground_state": {"method": "r²SCAN+rVV10", "program": "dft", "energy_above_hull_meV_per_atom": 21}, "notes_on_the_results": {"notes": ["By their coarse meshes of k-points, the list's energies can be several meV off.", "The lowest orders that were compared lie within 1 meV per magnetic atom of each other, so in this method the crystal would order only below about 10 K, if at all, unless other pairs of spins couple more strongly.", "The magnetic order is undecided, since the lowest states are too close to rank with confidence. One of them has a net moment of 2.0 μB per formula unit, and the values are for another. Spins are opposed in all of the Np–Np pairs at 6.30 Å and in none at 6.71 Å. The spins form alternating (001) layers, 6.3 Å apart. With its spins parallel, the net moment is 2.00 μB per formula unit, which counts the spin outside the spheres too.", "This is the lowest state found from seven collinear starts. The list's distances and energies, per Np, are from rougher runs with fewer k-points, on the structure relaxed from parallel spins. With the full k-points, and relaxed only where that promised a gain, this state lies 0.1 meV per Np below parallel spins. Relaxing this order promised next to no gain, so its structure is the one to which the parallel start relaxed. The gap depends on the order: in r²SCAN+rVV10 and on the same k-points, another state, with a net moment of 2.0 μB per formula unit, has a gap that is 0.08 eV narrower. The list leaves out further states, from 0.0 up.", "A run with spin–orbit coupling can settle in several states, so it was started both afresh and from the saved density of a run without the coupling. The start from the density gives the values with the coupling, since it ended 184 meV per Np atom below the fresh start, which had a gap of 0.16 eV. These starts can't rule out a still lower state. Each run that read the density was on the DFT code, and its time includes a repeat of the run that saved it."]}}